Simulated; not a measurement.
{"formula": "CsFePO4", "space_group": "P2_1", "property": "magnetic ground state among collinear orders", "method": {"name": "r²SCAN+U (U = 2.5 eV on Fe)", "program": "dft", "known_error": "On oxides and halides with a U in our tests, it told rightly whether a magnet has a net moment or is an antiferromagnet in 158 of 184, missed measured ordered moments by 0.3 μB on average, and gave an order to 10 of 11 that really have none. Its competing phases and elements may have used any of our builds. Put on one zero, their energies agreed within 0.13 meV per atom in nine of ten, but about one magnetic run in fifty ended in another state."}, "notes": ["The moments are spins alone, and a site's is that within a sphere whose radius is about 0.4 of its atom's shortest bond.", "A label such as Fe1 counts that element's sites, in the structure's order.", "In our tests on oxides, the gap in r²SCAN with a U missed measured ones by 0.5 eV on average, and was about as often too wide as too narrow."], "caution": "Some of these results are doubtful; see the notes after them.", "values": {"magnetic_order": "ferrimagnetic", "kind_of_order_is_decided_in_this_method": false, "net_moment_μB_per_formula_unit": 0.0, "site_moments_μB": {"Fe1": 3.34, "Fe2": -3.35, "O1": 0.03, "O2": 0.04, "O3": 0.03, "O6": -0.04, "O7": -0.03, "O8": -0.03}, "list_of_orders": [{"order": "spins opposed in none of the Fe1–Fe1 pairs at 4.48 Å, all of the Fe2–Fe2 pairs at 4.62 Å, all of the Fe1–Fe2 pairs at 5.22 Å and all at 5.46 Å", "energy_meV_per_magnetic_atom": -1.2}, {"order": "spins opposed in half of the Fe1–Fe1 pairs at 4.48 Å, half of the Fe2–Fe2 pairs at 4.62 Å, all of the Fe1–Fe2 pairs at 5.22 Å and none at 5.46 Å", "energy_meV_per_magnetic_atom": -1.2}, {"order": "spins opposed in none of the Fe1–Fe1 pairs at 4.48 Å, all of the Fe2–Fe2 pairs at 4.62 Å, all of the Fe1–Fe2 pairs at 5.22 Å and none at 5.46 Å", "energy_meV_per_magnetic_atom": -1.1}, {"order": "the ground state's order (spins opposed in none of the Fe1–Fe1 pairs at 4.48 Å, none of the Fe2–Fe2 pairs at 4.62 Å, all of the Fe1–Fe2 pairs at 5.22 Å and all at 5.46 Å)", "energy_meV_per_magnetic_atom": -1.0}, {"order": "spins opposed in all of the Fe1–Fe1 pairs at 4.48 Å, all of the Fe2–Fe2 pairs at 4.62 Å, all of the Fe1–Fe2 pairs at 5.22 Å and all at 5.46 Å", "energy_meV_per_magnetic_atom": -0.9}, {"order": "parallel spins", "energy_meV_per_magnetic_atom": 0}]}, "structure": {"cell": {"a": 8.835, "b": 5.637, "c": 9.439, "beta": 91.52}, "sites": [["Cs", "2a", 0.1811, 0, 0.4865], ["Cs", "2a", 0.3161, 0.9791, 0.9925], ["Fe", "2a", 0.0693, 0.476, 0.1748], ["Fe", "2a", 0.4097, 0.5089, 0.6721], ["P", "2a", 0.0956, 0.4966, 0.8219], ["P", "2a", 0.4046, 0.5003, 0.3192], ["O", "2a", 0.0264, 0.2734, 0.7513], ["O", "2a", 0.0515, 0.7166, 0.7312], ["O", "2a", 0.0334, 0.5357, 0.9701], ["O", "2a", 0.2698, 0.4717, 0.8328], ["O", "2a", 0.2852, 0.3949, 0.2147], ["O", "2a", 0.3433, 0.4845, 0.4706], ["O", "2a", 0.4342, 0.762, 0.2806], ["O", "2a", 0.4473, 0.8582, 0.6923]], "relaxed_in": "r²SCAN+U (U = 2.5 eV on Fe)", "starting_structure": "a guess, made by putting other elements into another crystal's structure, and relaxing or resizing it with learned potentials"}, "ground_state": {"method": "r²SCAN+U", "program": "dft", "energy_above_hull_meV_per_atom": 0}, "notes_on_the_results": {"notes": ["By their coarse meshes of k-points, the list's energies can be several meV off.", "The lowest calculated mixture of competing phases rests on the fitted energy of Fe, with which that metal's compounds are usually off by 0.1 eV for each of its atoms, and seldom by over 0.3. Alloys and other metal-rich compounds of Fe are left out in r²SCAN+U, and one of them might lower the mixture.", "The magnetic order is undecided, since the lowest states are too close to rank with confidence. One of them has a net moment of 2.0 μB per formula unit, and the values are for another. Its opposed Fe moments are equal, as in an antiferromagnet, and it counts as ferrimagnetic only because no symmetry relates their sites. Spins are parallel out to 4.62 Å, and opposed in all of the Fe1–Fe2 pairs at 5.22 Å and in all at 5.42 Å.", "No state is clearly lower than this one, of those found from 20 collinear starts. The list's distances and energies, per Fe, are from rougher runs with fewer k-points, on the structure relaxed from parallel spins. With the full k-points, and relaxed only where that promised a gain, this state lies 1.0 meV per Fe below parallel spins. Relaxing this order promised next to no gain, so its structure is the one to which the parallel start relaxed. In the rougher runs, an opposed order at −0.9 meV per Fe has a gap in r²SCAN+U that is 0.08 eV wider than parallel spins'. The list leaves out further states, from −0.9 up.", "The electrons with a U may settle in several states, and this is the lowest that a search found in this cell."]}}